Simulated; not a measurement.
{"formula": "GaAl7N8", "space_group": "Cm", "property": "point defect", "of": {"defect": "C on N's site", "site": ["N", "2a", 0.8053, 0, 1]}, "method": {"name": "r²SCAN supercell at one k-point, searched from several starting structures in PBEsol, corrected for its size, and set against HSE06's band edges, with the energies of the states that are stable or nearly so from a larger supercell of 128 atoms", "program": "VASP 6.6.1, with our DFT code for the band edges and the permittivity, and pydefect 0.10.1 for the correction", "known_error": "Twenty-four acceptors' levels were 0.26 eV from measured ones on average, and mostly too deep, and localised holes were up to 0.8 eV too deep; formation energies were 0.5 eV off for Schottky and Frenkel pairs, nearly all in halides, and a like calculation of neutral oxygen vacancies was 0.8 eV off; those tests had no larger supercell, with which 21 acceptors' error fell from 0.22 to 0.16 eV."}, "notes": ["N₂ is taken as no richer than at 1000 K and 1 bar, and all else is at 0 K.", "The remaining notes are on the crystal's structure and ground state.", "The gap in r²SCAN is typically 20 to 30% too narrow, by our tests."], "caution": "Some of these results are doubtful; see the notes after them.", "values": {"host_band_gap_eV": 5.23, "stable_charges": null, "transition_levels": [{"charges": "+2/+1", "above_valence_band_eV": null, "below_conduction_band_eV": null}, {"charges": "+1/0", "above_valence_band_eV": null, "below_conduction_band_eV": null}, {"charges": "0/-1", "above_valence_band_eV": 1.79, "below_conduction_band_eV": 3.44, "kind": "hole localised at the defect"}], "formation_energy_with_fermi_level_at_valence_band_top_eV": {"+3": 2.79, "+2": null, "+1": null, "0": 3.5, "-1": 5.29}, "formation_energy_with_fermi_level_in_mid_gap_eV": 2.67, "growth_for_these_energies": {"favours_the_defect": "most", "chemical_potentials_from_elements_at_0_K_eV": {"C": 0.0, "N": -1.31}, "in_equilibrium_with": ["elemental C", "elemental Ga", "solid AlN from the Materials Project"]}, "unpaired_electrons": {"+2": 3, "+1": 2, "0": 1, "-1": 0}}, "structure": {"cell": {"a": 10.018, "b": 6.231, "c": 7.364, "beta": 132.88}, "sites": [["Ga", "2a", 0, 0, 0], ["Al", "2a", 0.0854, 0, 0.6667], ["Al", "2a", 0.5012, 0, 0.0005], ["Al", "2a", 0.5827, 0, 0.666], ["Al", "4b", 0.2511, 0.2502, 0.5007], ["Al", "4b", 0.3348, 0.2494, 0.1681], ["N", "2a", 0.3109, 0, 0.0007], ["N", "2a", 0.3929, 0, 0.6667], ["N", "2a", 0.8053, 0, 1], ["N", "2a", 0.8928, 0, 0.6602], ["N", "4b", 0.0613, 0.2506, 0.5007], ["N", "4b", 0.1471, 0.2547, 0.1709]], "relaxed_in": "r²SCAN", "starting_structure": "an ordered model of a disordered alloy, made by putting other elements into a structure from the Materials Project or the Crystallography Open Database and relaxing it with the learned potential PET-OMat"}, "ground_state": {"method": "r²SCAN", "program": "our DFT code", "energy_above_hull_meV_per_atom": 3, "magnetic_order": "none"}, "notes_on_the_results": {"notes": ["Charges from +3 to −1 were calculated, in a supercell of 64 atoms whose images lie 9.6 Å apart. There, at one mean-value k-point, away from Γ, VASP relaxed 119 defect structures with PBEsol, and then, with r²SCAN, the best at each charge that the defect held. A relaxation stops, often at its first step in the second functional, once it is predicted to gain under 4 meV more in the first or 8 meV in the second, and that gain is counted. One that runs out of steps may have up to 50 meV left. The size correction (after Kumagai and Oba) uses a static permittivity of 7.9 to 9.2 by axis. Each of three sites of N had its own search through the charges. The numbers here are for the site N3, on which the defect costs least in r²SCAN, to within 0.05 eV, at a charge of 0. Of the six sites that N has, only three were calculated.", "Aligned by the mean electrostatic potential, HSE06's valence-band top lies 0.65 eV below r²SCAN's, and its conduction-band bottom 0.09 eV above r²SCAN's, whose gap is 4.49 eV with the supercell's settings. Unless it is said below, a deep level stays put while those edges move, so its depth changes by that edge's shift.", "With r²SCAN, VASP also relaxed the states that are stable or nearly so in a larger supercell, of 128 atoms whose images lie 11.8 Å apart, and corrected them likewise. That changed their energies by 0.00 eV at +3, +0.13 eV at +2, +0.12 eV at +1, +0.03 eV at 0, +0.02 eV at 0 with the hole trapped and +0.02 eV at −1. The results include those changes, while the structures, the relaxation that follows a capture and any other state's energy are the first cell's. Counting from the valence-band top, the first cell alone gave (+2/+1) at 0.10 eV; (+1/0) unsettled at 0.89 eV; (0/−1) at 1.79 eV. Not all of that is settled.", "The level (+1/0) isn't settled, since if the localised hole comes out too deep, it comes out too near the valence band. At the level (0/−1) the hole is localised on a single C (one with 3 Al and 1 Ga neighbours). Its energy is taken from the orbital that it empties, in the distorted cell with that orbital filled, since r²SCAN would spread it out, and moves with the valence-band top from r²SCAN to HSE06.", "At a charge of −1, it has 3 Al at 1.89 Å and 1 Ga at 1.92 Å, where N had 3 Al at 1.89 Å and 1 Ga at 1.95 Å. At a charge of +1, with two unpaired electrons and 46% of the atoms' spin on one C, it has 3 Al at 1.96 to 2.03 Å and 1 Ga at 2.08 Å, where N had 3 Al at 1.89 Å and 1 Ga at 1.95 Å. At a charge of +2, with three unpaired electrons and 43% of the atoms' spin on one C, it has 3 Al at 2.07 Å and 1 Ga at 2.07 Å, where N had 3 Al at 1.89 Å and 1 Ga at 1.95 Å. At a charge of 0 the defect has the localised hole. 46% of its orbital is on one C, with 7% on one Al and 6% on one N nearby. The C's 3 bonds to Al, of 1.89 Å, lengthen by between 0.04 and 0.09 Å, and its bond to Ga, of 1.92 Å, lengthens by 0.03 Å.", "At a charge of +3 it or the atoms near it can rearrange, but the best such structure that was found seems to miss being stable by 0.17 eV (which isn't settled) where it comes nearest: it has 1 N at 1.36 Å and 2 Al at 1.98 to 2.08 Å, where N had 3 Al at 1.89 Å and 1 Ga at 1.95 Å, and lies 0.4 Å off the site, and one N atom has moved 1.3 Å towards the defect's site.", "These energies put the crystal 3 meV per atom above its competing phases of other formulas, which is within the functional's error, so it is taken as level with them, which narrows the chemical potentials' range or fixes them.", "The following capture's numbers are only for information, and aren't settled, since the carrier is loosely trapped, and in GaN such a one's emission came out 0.8 eV too low. At a charge of 0 the defect can capture an electron from the conduction-band bottom, which frees 3.44 eV. The atoms then move, by 1.2 amu^½ Å in mass-weighted distance, and give 0.70 eV to phonons, so the emission peaks at 2.74 eV. Of that relaxation, 0.24 eV is the correction for the cell's size, mostly for the ions' polarisation beyond it. The motion and its forces are only those within the cell. By the forces that set off that motion, the phonons' mean energy is 79 meV, and so the Huang–Rhys factor is 8.9. That makes the band 0.56 eV wide at half its height in the cold, and 0.58 eV at 300 K. The two states' parabolas cross 2.7 eV up, which is the classical barrier to capture without light. Any error in HSE06's gap passes into these energies.", "The levels on the other sites are only for information, and are from r²SCAN's energies in the first supercell, counted from HSE06's valence-band top. On N6 it costs 0.03 eV more in mid-gap, and has (+3/+2) at 0.17 eV; (+2/+1) at 0.18 eV; (+1/0) unsettled at 0.91 eV; (0/−1) at 1.82 eV. On N5 it costs 0.26 eV more in mid-gap, and has (+1/0) at 0.84 eV; (0/−1) at 1.82 eV.", "This method gives each carrier all of its band edge's move from r²SCAN to HSE06, or none of it, though a carrier may really take a part. Carriers that several atoms near the defect share, or that spread widely only in the larger supercell, are given none, which may leave the calculated state too low at a charge of +3, +2 and +1. So the energy at a charge of +2 or +1 turns on that, and isn't settled. That leaves the list of stable charges and the levels (+2/+1) and (+1/0) unsettled.", "These numbers aren't settled, and are only for information. The charges that came out stable are +2, +1, 0 and −1. With the Fermi level at the valence-band top, the formation energy came out at 2.63 eV at a charge of +2 and 2.71 eV at +1. Counted from the valence-band top, the runs put the level (+2/+1) at 0.09 eV and the level (+1/0) at 0.79 eV.", "The size correction reaches 1.9 eV in the first supercell, so the energy at a charge of +3 is less sure. In GaN, two holes that spread as far over their neighbours as this one still came out about 0.2 eV too deep in the larger supercell. Each charge's spin was chosen in PBEsol, at a k-point that splits degenerate levels, so a higher one may be the true one. Only the nearest neighbours are listed, so longer bonds may be left out. An element's sites are numbered in the order in which the structure lists them. HSE06 often makes so wide a gap too narrow, by a few tenths of an eV or, in the widest, by over 2 eV, so levels may lie further from one edge or both than is given, and one just inside the true gap may be missed. The edges' error also passes into the formation energies of charged states, and of those with a shallow or localised carrier."]}, "run_times": {"this_property": ["Our DFT code, r²SCAN single point (16 atoms, 63 k-points): 11 s on 4 vCPUs (Intel Xeon Platinum 8259CL).", "Our DFT code, HSE06 single point (16 atoms, 32 k-points): 27 s on 16 vCPUs (Intel Xeon).", "Our DFT code, r²SCAN single point with band energies (16 atoms, 108 k-points, bands at 4 k-points): 22 s on 4 vCPUs (Intel Xeon Platinum 8259CL).", "Our DFT code, r²SCAN DFPT Γ-point phonons, permittivity and Born charges with their ground state (16 atoms, 63 k-points, 63-point k-mesh for the density and further k-points of its own for the field's response): 81 s on 4 vCPUs (Intel Xeon 6975P-C).", "pydefect, finite-size charge corrections, 144 runs: 1 to 5 s each on 4 vCPUs, summing to 5.1 min.", "Its runs, timed or not, include those on the perfect crystal, and any on an element, but not those behind its hull of competing phases."]}}